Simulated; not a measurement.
{"formula": "LaYCu2O2S2", "space_group": "P4mm", "property": "band gap under pressure", "method": {"name": "r²SCAN, from cells of slightly less and more volume with the shape and atoms relaxed, at 0 K", "program": "dft", "known_error": "In our tests of r²SCAN on nine mostly stiff crystals without moments, the gap's dE/d ln V was on average 1.0 eV from the measured one and its dE/dP 7 meV per GPa, though a soft crystal's error per GPa can be many times that."}, "notes": ["The remaining notes are on the crystal's structure and ground state.", "r²SCAN binds monovalent Cu in oxides too weakly against divalent Cu and the metal, by about 0.1 eV for each Cu atom in our test against measurement. So it makes Cu₂O unstable against CuO and Cu, though the real one is stable.", "r²SCAN puts Cu's and Ag's filled d levels too high, so such a compound's gap is typically 0.6 to 1.1 eV too narrow, and can close."], "values": {"gap_slope_with_pressure_meV_per_GPa": 48.2, "gap_slope_with_log_volume_eV": -4.45, "least_direct_gap_slope_with_log_volume_eV": -4.45, "hydrostatic_bulk_modulus_GPa": 92.5}, "structure": {"cell": {"a": 3.898, "c": 8.435}, "sites": [["La", "1a", 0, 0, 0], ["Y", "1b", 0.5, 0.5, 0.285], ["Cu", "2c", 0.5, 0, 0.6387], ["O", "2c", 0.5, 0, 0.1568], ["S", "1a", 0, 0, 0.4778], ["S", "1b", 0.5, 0.5, 0.8089]], "relaxed_in": "r²SCAN", "starting_structure": "a calculated one from the Open Quantum Materials Database"}, "ground_state": {"method": "r²SCAN", "program": "dft", "energy_above_hull_meV_per_atom": 29, "band_gap_eV": 1.93, "magnetic_order": "none"}, "notes_on_the_results": {"notes": ["With 2% less and more volume (steps of 0.02 in ln V), and the shape and atoms relaxed, the pressure changes by +1.94 and −1.76 GPa, which is a bulk modulus of 92.5 GPa. Each 1% of volume changes a by 0.26% and c by 0.49%.", "The r²SCAN gap changes by +88 meV when squeezed and by −90 meV when stretched, so dE/d ln V is −4.45 eV and dE/dP is 48.2 meV per GPa.", "The gap stays direct, so the least direct gap has nearly the same slope."]}, "run_times": {"this_property": ["r²SCAN relaxation in a fixed cell, 5 runs (8 atoms, 294 k-points): from 22 s (2 steps) to 35 s (5 steps) on 4 vCPUs (AMD EPYC), summing to 2.2 min.", "r²SCAN single point with band energies, 3 runs (8 atoms, bands at 26 k-points): from 10 s (72 k-points) to 10 s (64 k-points) on 4 vCPUs (AMD EPYC), summing to 30 s.", "Together these used 11 vCPU-minutes."]}}